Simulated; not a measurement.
{"formula": "YGe2", "space_group": "Cmmm", "property": "optical response and colour of a metal", "method": {"name": "r²SCAN", "program": "dft", "known_error": "In our tests on 21 metals, its reflectance near 633 nm missed the measured one by 4 percentage points in the median, but by 19 to 28 in copper, TiN and AuAl₂, and in an earlier test by 38 in VN."}, "notes": ["The spectrum is that of independent particles, without local fields or spin–orbit coupling. The free electrons' damping isn't calculated, but taken as 0.1 eV. The transitions between bands are smeared by 0.1 eV, and their lifetimes, which would smooth peaks and dips, are left out.", "A reflectance is a flat surface's at normal incidence, and the colour is that of its mirror reflection in daylight. They and ε are means over polarisations. The film is free-standing and has that mean ε, and the sunlight is AM1.5G. The sphere is far smaller than the wavelength, and a value for a range is a mean over photon energy. The dip is the lowest clear local minimum from 390 to 750 nm, and its place is only rough.", "The lowest plasmon is taken as the first energy at which ε₁ rises through zero with an ε₂ under 2, or under 5 if that zero is sharp. The strongest peak of energy loss can lie far higher. Over 8 eV ε₁ often grazes zero, so the plasmon can be many eV wide, and another zero could have counted. Its energy hasn't been tested against measurement."], "caution": "The crystal's structure or ground state is in some doubt; see the notes after the results.", "structure": {"cell": {"a": 4.051, "b": 31.938, "c": 3.961}, "sites": [["Y", "4i", 0, 0.4299, 0], ["Y", "4j", 0, 0.3126, 0.5], ["Ge", "2a", 0, 0, 0], ["Ge", "2c", 0.5, 0, 0.5], ["Ge", "4i", 0, 0.1478, 0], ["Ge", "4i", 0, 0.2271, 0], ["Ge", "4j", 0, 0.0995, 0.5]], "relaxed_in": "r²SCAN", "starting_structure": "a calculated one from the Materials Cloud three-dimensional crystals database, as copied in the data set Massive Atomic Diversity"}, "values": {"unscreened_plasma_energy_of_free_electrons_eV": 3.68, "least_unscreened_plasma_energy_over_polarisations_eV": 2.93, "polarisation_of_plasmon_and_onset": "along c", "lowest_plasmon_eV": 15.93, "interband_onset_eV": null, "reflectance_percent": {"450 nm": 52, "550 nm": 56, "633 nm": 61, "650 nm": 62}, "permittivity_at_633_nm": {"ε1": -6.6, "ε2": 22}, "dip_in_reflectance": {"wavelength_nm": 400, "reflectance_percent": 49}, "interband_ε2": {"0.5 eV": 66, "0.75 eV": 54, "1 eV": 43, "1.25 eV": 36, "1.5 eV": 33, "2 eV": 21, "3 eV": 14, "5 eV": 9.3}, "plasmonic_quality_−ε1/ε2_at_633_nm": 0.29, "colour_CIELAB": {"L*": 80, "a*": 2, "b*": 5, "C*": 5}, "sunlight_absorbed_by_an_opaque_piece_percent": 39, "daylight_through_a_10_nm_film_percent": 23, "width_of_hyperbolic_range_eV": 0.0, "absorption_of_a_small_sphere_in_water_um2_per_um3": {"400 to 700 nm": 15, "700 to 1350 nm": 4.3}, "mean_interband_ε2_from_800_to_2500_nm": 45}, "ground_state": {"method": "r²SCAN", "program": "dft", "energy_above_hull_meV_per_atom": 75, "magnetic_order": "none"}, "notes_on_the_results": {"notes": ["The free electrons' plasma energy is 3.68 eV (3.8 along a, 2.9 along b and 4.2 along c). The plasmon is given for light polarised along c, where the crystal conducts best. That polarisation's ε₁ first rises through zero at 1.27 eV, but with an ε₂ of 28 that is too damped to count as a plasmon. The lowest zero that is sharp, or has little loss, is the plasmon at 15.93 eV.", "For light polarised along c, the ε₂ of the transitions between bands is already over 1 at 0.3 eV, the lowest energy that is looked at, so no onset is given. A clear window, in which it stays under 1 just above the plasmon, is looked for only where the plasmon lies under 5 eV.", "At 633 nm, depending on the polarisation, it reflects 57% along a, 66% along b and 61% along c, a contrast of 9 points.", "The absorption of a small sphere of it in water has no strong, clear peak between 0.5 and 5 eV, but rises to 57 μm² per μm³ by 5 eV. The sphere's plasmon needs ε₁ near −3.5 and a small ε₂.", "From 0.39 eV to 1.72 eV, ε₁ is negative for one polarisation and positive for another, and that is the widest of several such stretches. But to count as hyperbolic it has to be larger in size than ε₂ in both, and no such range is 0.05 eV wide. Within that stretch it comes nearest at 0.60 eV, where ε is −28 + 70i along a, 27 + 71i along b and −23 + 64i along c.", "The remaining notes are on the crystal's structure and ground state.", "Another structure of this formula, one built by analogy with a form of TmGe₂, in space group Cmcm, lies 42 meV per atom below the crystal."]}, "run_times": {"this_property": ["r²SCAN single point with independent-particle optics (12 atoms, 224 k-points, 93 empty bands): 79 min on 4 vCPUs (Intel Xeon)."]}}